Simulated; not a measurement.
{"formula": "KNaSmTaO5", "space_group": "P4/nmm", "property": "refractive index and optical absorption", "method": {"name": "r²SCAN by independent particles, moved to HSE06's gap, without excitons, local fields, phonons or spin–orbit coupling", "program": "our DFT code"}, "notes": ["The 4f electrons of Sm are held in the core, so every transition from or to them is missing, and the real crystal can absorb light below these onsets.", "The onsets share the error of HSE06's gap. In our tests on 35 oxides of early transition metals to which it gave over 4 eV, HSE06's gap was always wider than the measured one, mostly an edge of absorption, by 1.0 eV on average.", "The remaining notes are on the crystal's structure and ground state.", "Sm is calculated as trivalent, with its 4f electrons held in the core, so their moment and levels are left out. Its PAW file is pslibrary's, regenerated with an added f projector that was set by agreement with VASP.", "Sm's empty 4f level may really lie below the conduction band, and narrow the gap.", "The gap in r²SCAN is usually too narrow, unless a real 4f level lies inside it.", "The ground state's values with spin–orbit coupling are our DFT code's without it, plus the changes that VASP finds in r²SCAN, since our DFT code can't add it with our PAW files that hold 4f electrons in the core."], "values": {"refractive_index_at_long_wavelengths": 1.83, "electronic_permittivity": 3.34, "refractive_index_at_589_nm": 1.85, "refractive_index_at_589_nm_by_polarisation": {"across c": 1.86, "along c": 1.85}, "birefringence_at_long_wavelengths": 0.008, "birefringence_at_589_nm": 0.01, "abbe_number": 44, "onset_of_direct_absorption_at_1_per_μm_eV": 6.05, "onset_above_band_gap_eV": 0.97, "onset_of_direct_absorption_at_10_per_μm_eV": 6.54, "direct_absorption_at_589_nm_per_μm": 0, "efficiency_of_an_ideal_solar_cell_0.5_μm_thick_by_direct_absorption_percent": 0.0}, "structure": {"origin_choice": 2, "cell": {"a": 5.691, "c": 8.226}, "sites": [["K", "2a", 0.75, 0.25, 0], ["Na", "2c", 0.25, 0.25, 0.2411], ["Sm", "2b", 0.75, 0.25, 0.5], ["Ta", "2c", 0.25, 0.25, 0.7407], ["O", "2c", 0.25, 0.25, 0.9649], ["O", "8j", 0.0187, 0.0187, 0.6693]], "relaxed_in": "r²SCAN", "starting_structure": "a calculated one from the Materials Project"}, "ground_state": {"method": "r²SCAN", "program": "our DFT code", "energy_above_hull_meV_per_atom": 0, "magnetic_order_without_4f_moments": "none"}, "notes_on_the_results": {"notes": ["Every transition is moved up by 1.03 eV, which makes the least direct gap 5.08 eV, as in HSE06. That is also its band gap.", "The transition across r²SCAN's least direct gap, at Z, is forbidden or nearly so: its Kane energy 2|p|²/m is under 0.01 eV. The first transition at that point whose mean Kane energy is 1 eV or more lies 1.72 eV higher.", "Direct absorption that is under 1 per μm, but can still matter in a thick piece, begins at the least direct gap of 5.08 eV.", "Some polarisation reaches 1 per μm at 5.97 eV, and at 6.47 eV all of them do, a spread of 0.50 eV. By axis, it is first reached at 5.97 eV across c and 6.47 eV along c.", "Up to 12 eV, the mean ε₂, smoothed, has peaks of 3.0 at 6.9 eV, 4.4 at 7.9 eV and 5.4 at 10.2 eV."], "on_the_method": {"known_error": "We have no test with 4f electrons held in the core, and in our tests on 54 other crystals with direct gaps over 1.2 eV, it missed the refractive index measured below the gap by 3% on average."}}, "run_times": {"this_property": ["Our DFT code, HSE06 single point (18 atoms, 32 k-points): 36 s on 16 vCPUs (AMD EPYC).", "Our DFT code, r²SCAN single point with independent-particle optics, 2 runs (18 atoms, 64 k-points): 20 s (1 k-point for the optics, 53 empty bands) and 4.7 min (77 empty bands) on 4 vCPUs (AMD EPYC).", "Together these used 30 vCPU-minutes."]}}